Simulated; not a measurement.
{"formula": "LiCaBrCl2", "space_group": "P2_1/m", "property": "orbital make-up of the electronic states", "method": {"name": "r²SCAN+rVV10, with Löwdin's projections of the states", "program": "our DFT code", "known_error": "In our tests on 61 crystals, our DFT code and VASP agreed within 0.05 eV on a centre and 1 point on a share nine times in ten, but another choice of orbitals often changes a share by 10 to 60% of itself, and typically moves a centre by 0.1 eV, or by 0.3 for an early metal's d and 0.7 for a metal's p."}, "notes": ["Our DFT code projects the states on free atoms' orbitals, made orthogonal by Löwdin's method, and our own script averages over energy, so counts and shares are approximate.", "A shell's centre is the mean energy of the middle 80% of its filled states, over all its element's atoms, and its marks are the means around their 10% and 90% points. Its count includes its share of the bonds, so a formally empty shell has one too.", "Energies are from the valence-band top, and states are counted down to −17 eV. A shell may have gaps between its marks, so its centre is a mean and needn't be a level. Weight in a distant band can pull a mark far out, and the centre too.", "The shares of the highest filled and the lowest empty state are means over any states that are degenerate with them. Those within 0.3 eV can differ, since a flatter band nearby can outweigh that state.", "The rest of the states lies in shells that aren't named, such as most elements' outer s, or in no orbital, as between the atoms. Most metals' empty p shells aren't projected on, so their neighbours' counts and shares take in part of that weight.", "The empty d shell of Ca is projected on for the shares, and not for the counts.", "The d shell of Ca is wide enough to take in part of the neighbours' states, so its weight in the filled states can be too high.", "These states are calculated without spin–orbit coupling, which would split Br 4p.", "The remaining notes are on the crystal's structure and ground state.", "The gap of a halide in r²SCAN+rVV10 is typically 25 to 35% too narrow, by our tests."], "values": {"filled_shells": {"Br 4p": {"electrons_per_atom": 5.7, "centre_eV": -1.07, "lower_mark_eV": -2.2, "upper_mark_eV": -0.2}, "Cl 3p": {"electrons_per_atom": 5.8, "centre_eV": -1.46, "lower_mark_eV": -2.4, "upper_mark_eV": -0.5}}, "shares_within_0.3_eV_of_the_valence_band_top_percent": {"Br 4p": 70, "Cl 3p": 27, "Ca 3d": 2, "the rest": 1}, "shares_within_0.3_eV_of_the_conduction_band_bottom_percent": {"Ca 3d": 75, "Cl 3p": 3, "Br 4p": 1, "the rest": 21}, "shares_of_the_highest_filled_state_percent": {"Br 4p": 62, "Cl 3p": 36, "Ca 3d": 1, "the rest": 1}, "shares_of_the_lowest_empty_state_percent": {"Ca 3d": 68, "Cl 3p": 2, "Br 4p": 1, "the rest": 29}}, "structure": {"cell": {"a": 7.512, "b": 4.319, "c": 8.057, "beta": 95.41}, "sites": [["Li", "2e", 0.1433, 0.25, 0.4518], ["Ca", "2e", 0.7349, 0.25, 0.08], ["Br", "2e", 0.1402, 0.25, 0.1396], ["Cl", "2e", 0.4562, 0.25, 0.8248], ["Cl", "2e", 0.8154, 0.25, 0.4334]], "relaxed_in": "r²SCAN+rVV10", "starting_structure": "a calculated one from the Alexandria database"}, "ground_state": {"method": "r²SCAN+rVV10", "program": "our DFT code", "energy_above_hull_meV_per_atom": 47, "magnetic_order": "none"}, "run_times": {"this_property": ["Our DFT code, r²SCAN+rVV10 single point with density of states, 2 runs (10 atoms, 72 k-points, 728-point k-mesh for the density of states): 25 to 28 s each on 16 vCPUs (Intel Xeon).", "Of these, the runs added for the analysis of the shells (methods run: r²SCAN+rVV10) used 6.7 vCPU-minutes.", "Of these, the runs added for the analysis of the band edges (methods run: r²SCAN+rVV10) used 7.5 vCPU-minutes.", "A calculation may also rest on runs that weren't added for it."]}}